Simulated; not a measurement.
{"formula": "Cu2CoSnS4", "space_group": "I-42m", "property": "the optical frequencies, with the atoms that move in each", "method": {"name": "lattice dynamics at Γ, starting from the crystal as relaxed in r²SCANh", "program": "our DFT code", "run_in": "r²SCANh", "as_run": ["Our DFT code calculated the vibrations at Γ from displacements in r²SCANh, for the relaxed crystal, in its magnetic order and averaged over that order's domains. The force constants come from a coarser k-mesh than usual, on which soft polar vibrations come out too soft."], "in_general": "The harmonic frequencies at the zone centre of the primitive cell are calculated in the ground state's own method and magnetic order, for a metal or an insulator. They leave out the longitudinal shift, anharmonicity and the rest of the zone, so they can't show that a crystal is stable. Against 15 or more crystals' measurements, r²SCAN's and HSE06's highest frequency was typically 2 or 3% off, more if soft. Our DFT code gives the force constants, or VASP the forces on displaced atoms, from which our own scripts take them. The scripts impose the crystal's symmetry and the acoustic sum rule, and find the modes."}, "notes": ["Our DFT code calculated the vibrations at Γ from displacements in r²SCANh, for the relaxed crystal, in its magnetic order and averaged over that order's domains. The force constants come from a coarser k-mesh than usual, on which soft polar vibrations come out too soft."], "values": {"lowest_optical_vibration_at_Γ_in_cm⁻¹": 82, "highest_vibration_at_Γ_without_the_longitudinal_shift_in_cm⁻¹": 355}, "structure": {"cell": {"a": 5.385, "c": 10.777}, "sites": [["Cu", "4d", 0, 0.5, 0.25], ["Co", "2a", 0, 0, 0], ["Sn", "2b", 0, 0, 0.5], ["S", "8i", 0.2403, 0.2403, 0.1307]], "relaxed_in": "r²SCANh", "starting_structure": "a measured one from the Crystallography Open Database"}, "notes_on_the_results": {"notes": ["Optical vibrations at Γ in cm⁻¹, each with the element that has the largest share of its kinetic energy: 82 (×2, 49% Cu), 87 (91% Cu), 108 (×2, 70% Cu), 112 (45% Sn), 154 (69% Cu), 170 (×2, 40% Co), 249 (×2, 75% S), 279 (100% S), 300 (100% S), 305 (91% S), 305 (×2, 77% S), 319 (59% S), 326 (100% S), 341 (×2, 83% S), 355 (86% S). In a polar crystal these are the transverse frequencies.", "Each element's frequency in cm⁻¹, if one of its atoms moved in every primitive cell, all in step, with the other atoms held, as a root mean square over sites and directions: Cu 130, Co 197, Sn 172 and S 284. The root mean square of all the frequencies at Γ, with the three acoustic ones as zero, is 231 cm⁻¹."]}, "run_times": {"this_calculation": ["Our DFT code, r²SCANh finite-difference Γ-point phonons with their ground state (16 atoms, 15 k-points, spin-polarised): 82 min on 32 vCPUs (AMD EPYC)."]}}